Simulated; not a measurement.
{"formula": "GaAs", "space_group": "F-43m", "property": "the elastic constants, and the bulk, shear and Young's moduli", "method": {"name": "small strains, starting from the crystal as relaxed in vdW-DF3-opt2", "program": "VASP 6.6.1", "run_in": "vdW-DF3-opt2", "as_run": ["VASP strained the relaxed crystal, in vdW-DF3-opt2."], "in_general": "The cell is strained slightly along each independent direction, its atoms are relaxed, and the elastic constants are read from the stresses, in the ground state's own method and magnetic order. The moduli are Hill's means for a dense polycrystal at 0 K. They say how a perfect crystal gives at first, and nothing of when it yields or breaks. Our DFT code, VASP or ABINIT gives the forces and stresses, and our own scripts fit the constants to them. Outside our DFT code they also relax the atoms, and they correct VASP's stress for its cutoff."}, "notes": ["VASP strained the relaxed crystal, in vdW-DF3-opt2."], "values": {"bulk_modulus_in_GPa": 64, "shear_modulus_in_GPa": 41, "Young's_modulus_in_GPa": 102}, "structure": {"cell": {"a": 5.704}, "sites": [["Ga", "4a", 0, 0, 0], ["As", "4c", 0.25, 0.25, 0.25]], "relaxed_in": "vdW-DF3-opt2", "starting_structure": "a measured one from the Crystallography Open Database"}, "notes_on_the_results": {"notes": ["Elastic constants in GPa (atoms relaxed under strains of about 1%): C₁₁ = 102, C₁₂ = 45.2, C₄₄ = 52.9.", "A polycrystal, by Hill's mean: bulk modulus 64.3 GPa, shear modulus 41.3 GPa, Young's modulus 102 GPa, Poisson's ratio 0.24."]}, "run_times": {"this_calculation": ["The learned potential PET-OMat, finite-difference Hessian to precondition DFT's relaxation, 2 runs (2 atoms): 9 s each on 4 vCPUs (AMD EPYC).", "VASP, vdW-DF3-opt2 relaxation in a fixed cell for the elastic constants, 2 runs (2 atoms, 20×20×20 k-mesh, 2 steps): 3.4 to 3.5 min each on 16 vCPUs (AMD EPYC).", "Together these used 1.9 vCPU-hours."]}}